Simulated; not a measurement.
{"what": "The least recoil energy that knocks Ge off a surface, as in sputtering and in the ion step of plasma atomic layer etching", "surface": "Ge(100)-(2×1), with one H on each dimer atom", "kick": "It's given to the Ge atom, along the outward normal.", "series": "Other records change the material, its ending, the modifier, its coverage, the kicked atoms or the angle.", "method": "Born–Oppenheimer molecular dynamics in plane-wave PAW DFT, with r²SCAN in VASP, a cutoff of 400 eV and no dipole correction. It has a shifted 2×2 mesh, Gaussian smearing of 0.08 eV, whose free energy it follows, and the PAW files Ge and H.", "search": "The kicked atoms are given one common velocity, and the rest start still, at 0 K. Velocity Verlet moves them on VASP's forces, with no thermostat and a time step that keeps each move under about 0.1 Å. As bonds stretch, the electrons are solved again from spin-polarised starts, and a lower state is taken. A trial near the threshold then goes back to about where that state became the lower. The energy that it still gains is added to the outward motion of the kicked atoms and their ligands. A trial ends once the leading atom has turned back, or has come clear, with whatever it carries, by 2.5 Å more than the covalent radii's sum and at least 4 Å, or by 0.8 Å less once it's over the whole slab and pulled by under 0.2 eV/Å. One that does neither in 1.6 ps or 700 steps, or that nears the slab's next image, counts as not leaving. One that is clear counts as leaving if it has energy to spare. That is its kinetic energy along the normal, less the binding that remains and the numerical drift of the total energy, of which a hot molecule, or one with atoms that weren't kicked, is charged only its rise's share. The binding comes from the slab and the fragment calculated apart, each neutral and as it stands. Kicks are tried until one that takes it off and one that doesn't lie within 6%. That assumes that a stronger kick never does less, which can fail where the atom runs into others or can take them with it. Where that seemed likely, a weaker kick was tried too.", "limits": "This is one site and one direction, and counts only the first flight. What leaves is taken to be neutral, and the electrons stay in their lowest state that was found. Their total spin is free to change, which a real flight may be too quick for, and would then cost more. There are no vibrations, which would spread the threshold, and no spin–orbit coupling, which would lower it for a heavy open-shell atom. It isn't the ion energy at which sputtering begins, since an ion passes on only part of its energy, and that has to be turned outwards.", "check_against_measurements": "Three thresholds in r²SCAN were checked against electron-beam damage. A threshold's largest part is the energy to free an atom, which was checked by 24 elements' cohesive energies, without zero-point or spin–orbit terms. In r²SCAN those are a mean of 0.36 eV (6%) off, and the differences between elements 0.51 eV (25%), of which 94% have the right sign. The three thresholds meet the marks that were set beforehand, but those differences miss theirs, of 20%, so a comparison between elemental solids is rough. Ge's own cohesive energy is 3.89 eV, 0.8% over its sublimation enthalpy at 298 K (CODATA, 1989). Its bonds to other elements weren't checked.", "slab": "Ge₅₆H₂₄, over 128 Å². The slab was cut from the bulk crystal, with 7 atomic layers and an H-capped back. The lowest 2 layers and their H are held. Its lattice is r²SCAN+rVV10's, from our DFT code. Its free atoms were relaxed in r²SCAN in VASP, to a largest force of 0.04 eV/Å.", "threshold_in_r²SCAN": {"eV": 10.7, "between_eV": [10.39, 10.96], "found": "as the middle of those two kicks, to within 2.7%", "the_Ge_leaves_just_above_it_as": "Ge", "ratio_to_the_frozen_removal_energy": 1.4}, "the_kicked_atoms": {"about": "In r²SCAN, before the kick. Bonds are judged by distance, up to 1.25 times the covalent radii's sum, but none is counted between a compound's cations, and only one for an H on a non-metal.", "kicked_mass_Da": 72.6, "depth_of_the_Ge_under_the_highest_atom_Å": 2.72, "bonds_to_the_rest_Å": {"Ge–Ge": [2.45, 2.45, 2.45, 2.48]}, "in_the_way": "Going straight, a kicked Ge would pass 2.10 Å from Ge 48. They're 2.45 Å apart at rest, and their covalent radii sum to 2.40. So it probably has to squeeze past, and the threshold may not be a measure of its bonds alone.", "the_slab's_gap_on_these_k_points_eV": 1.39}, "frozen_removal_energy": {"about": "The energy to take the kicked atoms far away with every atom frozen, theirs and the slab's, as single points on the r²SCAN structure. The slab and the free atoms are each neutral, and each the lowest that a few starting spins led to. The other methods start from r²SCAN's electronic states, and only rVV10 has long-range dispersion. Nothing relaxes, so it's more than a desorption energy.", "eV": {"r²SCAN": 7.62, "r²SCAN+rVV10": 7.79, "PBEsol": 7.64, "RPBE": 6.47, "HSE06": 7.74}, "the_methods": "agree that it costs energy", "spread_eV": 1.32, "spread_%_of_r²SCAN's": 17.3, "moments_in_r²SCAN_μB": {"free Ge": 2, "the slab that is left": 0.0}}, "trials_in_r²SCAN": [{"kick_eV": 10.39, "outcome": "the Ge turned back", "after_fs": 296, "steps_calculated": 137, "highest_rise_Å": 5.55, "gained_by_changes_of_spin_state_eV": 0.06, "drift_of_the_total_energy_%_of_the_kick": 0.1}, {"kick_eV": 10.96, "outcome": "Ge leaves", "after_fs": 278, "steps_calculated": 129, "highest_rise_Å": 6.61, "kinetic_energy_along_the_normal_eV": 0.35, "binding_that_remains_eV": 0.12, "spare_eV": 0.22, "gained_by_changes_of_spin_state_eV": 0.05, "drift_of_the_total_energy_%_of_the_kick": 0.1}], "the_slowest_flight_that_left": {"about": "In r²SCAN, after the kick of 10.96 eV. The rise, the kinetic energy and the pull are along the normal, for the centre of mass of the kicked atoms with any ligands that hung on them, less any that have broken away. Their moment is that within the PAW spheres, which hold only part of it.", "columns": ["fs", "rise_Å", "kinetic_energy_eV", "the_cell's_potential_energy_eV", "pull_back_eV_per_Å", "moment_μB"], "rows": [[9.8, 0.52, 9.68, 1.24, 4.35, 0.0], [21.07, 1.05, 7.3, 3.06, 3.76, 0.0], [33.42, 1.56, 5.98, 3.52, 1.61, 0.0], [46.62, 2.08, 5.33, 3.82, 1.22, 0.0], [59.82, 2.56, 4.7, 4.59, 1.47, 0.02], [73.02, 3.01, 3.98, 5.42, 1.69, 0.02], [90.62, 3.54, 3.1, 6.47, 1.56, 0.03], [108.22, 4.02, 2.38, 7.31, 1.5, 0.08], [130.22, 4.53, 1.69, 8.17, 1.28, 0.0], [154.42, 5.01, 1.26, 8.53, 0.91, 0.64], [185.22, 5.52, 0.85, 8.84, 0.72, 0.67], [222.62, 6.02, 0.54, 9.41, 0.46, 0.71], [268.82, 6.52, 0.37, 9.65, 0.25, 0.73]], "hardest_pull_eV_per_Å": 4.75, "at_a_rise_of_Å": 0.7, "as_Ge_comes_clear": {"angle_from_the_normal_deg": 23, "kinetic_energy_of_its_sideways_motion_eV": 0.06, "kinetic_energy_of_the_slab_eV": 0.88, "largest_move_of_an_atom_of_the_slab_Å": 1.86}}, "least_energy_of_a_particle_that_could_give_the_kick": {"about": "By the kinematics of one elastic head-on collision, from the r²SCAN threshold. They hold only for one direct hit from behind the atom, as by an electron that has crossed a thin foil, and aren't thresholds for a plasma's ions.", "an_ion_eV": {"He": 53.9, "Ne": 15.7, "Ar": 11.7, "Kr": 10.7, "Xe": 11.6}, "an_electron_keV": 278.0}, "tests_of_the_method": {"The frozen removal energy in r²SCAN on a Γ-centred 3×3 mesh": {"eV": 7.66, "difference_eV": 0.04, "difference_%": 0.5}}, "structure": {"about": "In Å, with atoms counted from 0.", "cell": [[11.313, 0.0, 0.0], [0.0, 11.313, 0.0], [0.0, 0.0, 24.7]], "symbols": ["Ge", "Ge", "Ge", "Ge", "Ge", "Ge", "Ge", "Ge", "Ge", "Ge", "Ge", "Ge", "Ge", "Ge", "Ge", "Ge", "Ge", "Ge", "Ge", "Ge", "Ge", "Ge", "Ge", "Ge", "Ge", "Ge", "Ge", "Ge", "Ge", "Ge", "Ge", "Ge", "Ge", "Ge", "Ge", "Ge", "Ge", "Ge", "Ge", "Ge", "Ge", "Ge", "Ge", "Ge", "Ge", "Ge", "Ge", "Ge", "Ge", "Ge", "Ge", "Ge", "Ge", "Ge", "Ge", "Ge", "H", "H", "H", "H", "H", "H", "H", "H", "H", "H", "H", "H", "H", "H", "H", "H", "H", "H", "H", "H", "H", "H", "H", "H"], "positions": [[8.485, 5.657, 2.937], [0.0, 8.485, 2.937], [8.485, 0.0, 2.937], [0.0, 2.828, 2.937], [2.828, 5.657, 2.937], [5.657, 8.485, 2.937], [2.828, 0.0, 2.937], [5.657, 2.828, 2.937], [9.899, 4.243, 4.352], [1.414, 7.071, 4.352], [9.899, 9.899, 4.352], [1.414, 1.414, 4.352], [4.243, 4.243, 4.352], [7.071, 7.071, 4.352], [4.243, 9.899, 4.352], [7.071, 1.414, 4.352], [0.023, 5.634, 5.76], [2.851, 8.463, 5.762], [11.29, 0.024, 5.762], [2.806, 2.851, 5.76], [5.633, 5.68, 5.761], [8.463, 8.508, 5.76], [5.679, 11.291, 5.761], [8.509, 2.805, 5.761], [1.415, 4.243, 7.26], [4.242, 7.072, 7.263], [1.414, 9.9, 7.09], [4.242, 1.415, 7.091], [7.07, 4.242, 7.089], [9.899, 7.071, 7.089], [7.069, 9.899, 7.261], [9.897, 1.414, 7.264], [2.828, 5.657, 8.731], [5.656, 8.487, 8.73], [2.827, 0.001, 8.461], [5.657, 2.83, 8.46], [8.483, 5.658, 8.459], [0.0, 8.487, 8.459], [8.483, -0.001, 8.731], [11.312, 2.831, 8.728], [4.326, 4.158, 10.028], [7.154, 6.987, 10.028], [4.158, 9.986, 10.029], [6.986, 1.501, 10.028], [9.815, 4.331, 10.027], [1.33, 7.158, 10.028], [9.983, 9.815, 10.028], [1.496, 1.33, 10.027], [6.186, 5.126, 11.296], [9.016, 7.954, 11.295], [5.127, 0.532, 11.298], [7.955, 3.361, 11.294], [10.784, 6.189, 11.296], [2.299, 9.016, 11.298], [0.53, 10.783, 11.295], [3.358, 2.297, 11.294], [7.637, 4.808, 2.007], [9.334, 6.505, 2.007], [0.848, 9.334, 2.007], [10.465, 7.637, 2.007], [7.639, 10.467, 2.0], [9.331, 0.846, 2.0], [10.467, 1.982, 2.0], [0.846, 3.674, 2.0], [1.982, 4.811, 2.0], [3.674, 6.503, 2.0], [4.811, 7.639, 2.0], [6.503, 9.331, 2.0], [1.98, 10.465, 2.007], [3.677, 0.848, 2.007], [4.808, 1.98, 2.007], [6.505, 3.677, 2.007], [5.802, 5.512, 12.744], [8.632, 8.341, 12.743], [5.509, 0.148, 12.746], [8.336, 2.976, 12.743], [11.166, 5.804, 12.745], [2.681, 8.632, 12.747], [0.145, 11.168, 12.743], [2.974, 2.684, 12.742]], "held_atoms": [0, 1, 2, 3, 4, 5, 6, 7, 8, 9, 10, 11, 12, 13, 14, 15, 56, 57, 58, 59, 60, 61, 62, 63, 64, 65, 66, 67, 68, 69, 70, 71], "kicked_atoms": [40], "direction_of_the_kick": [0, 0, 1], "moves_of_over_0.2_Å_by_the_end_of_the_trial_at_10.96_eV": {"Ge 26": [0.05, 0.11, 0.18], "Ge 29": [-0.11, -0.05, 0.18], "Ge 32": [0.27, -0.27, -0.19], "Ge 33": [0.1, -0.17, 0.33], "Ge 34": [0.04, 0.13, 0.3], "Ge 35": [-0.27, 0.27, 0.15], "Ge 36": [-0.14, -0.06, 0.3], "Ge 38": [-0.2, 0.2, 0.14], "Ge 39": [0.18, -0.13, 0.34], "Ge 40": [-0.41, 0.39, 6.61], "Ge 41": [-0.08, -0.22, 0.55], "Ge 43": [-0.34, 0.32, 0.35], "Ge 45": [0.22, -0.22, -0.05], "Ge 47": [0.26, 0.07, 0.57], "Ge 48": [0.33, 0.09, 1.2], "Ge 50": [-0.06, -0.1, 0.36], "Ge 51": [0.11, 0.01, 0.37], "Ge 55": [-0.07, -0.26, 1.3], "H 72": [1.46, 0.43, 0.93], "H 73": [0.3, 0.03, 0.05], "H 74": [0.43, -0.31, 0.05], "H 75": [0.28, -0.39, 0.14], "H 78": [-0.05, -0.3, 0.03], "H 79": [-0.42, -1.56, 0.91]}}, "run_times": ["r²SCAN relaxation in VASP (80 atoms): 733 s on 32 vCPUs (Intel Xeon).", "single point in VASP (r²SCAN), 5 runs (79 to 80 atoms): 92 to 583 s each on 32 vCPUs (AMD EPYC, Intel Xeon).", "single points of a free atom or molecule in VASP, in several spin states (r²SCAN) (1 atoms): 32 s on 16 vCPUs (AMD EPYC).", "a leg of a r²SCAN trajectory in VASP, 7 runs (80 atoms): 2,374 to 5,307 s each on 32 vCPUs (AMD EPYC, Intel Xeon).", "single points in VASP (r²SCAN, r²SCAN+rVV10, PBEsol, RPBE), 2 runs (79 to 80 atoms): 230 to 592 s each on 32 vCPUs (AMD EPYC).", "single points of a free atom or molecule in VASP, in several spin states (r²SCAN, r²SCAN+rVV10, PBEsol, RPBE) (1 atoms): 58 s on 16 vCPUs (Intel Xeon).", "r²SCAN single point in VASP, with Bader's charges by critic2 (80 atoms): 249 s on 32 vCPUs (AMD EPYC).", "single points in VASP (r²SCAN, HSE06), 2 runs (79 to 80 atoms): 596 to 1,588 s each on 32 vCPUs (Intel Xeon).", "single points of a free atom or molecule in VASP, in several spin states (r²SCAN, HSE06) (1 atoms): 72 s on 16 vCPUs (AMD EPYC)."]}